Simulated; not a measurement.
{"formula": "Sc2ZrRu5B2", "space_group": "P4/mbm", "property": "electric field gradients and quadrupole couplings", "method": {"name": "r²SCAN", "program": "dft", "known_error": "In our tests on 74 crystals, 83 quadrupole couplings of various elements lay typically 10% from the measured ones, and within 25% four times in five, though small ones can be far off."}, "notes": ["The gradients are for atoms at rest. Vzz is the tensor's principal value of largest size. A coupling is the size of eQVzz/h, for the isotope's tabulated quadrupole moment Q (Stone, IAEA, INDC(NDS)-0833, 2021). A site's number counts its element's sites in the structure's order."], "caution": "Some of these results are doubtful; see the notes after them.", "structure": {"cell": {"a": 9.495, "c": 3.084}, "sites": [["Sc", "4g", 0.1737, 0.6737, 0], ["Zr", "2a", 0, 0, 0], ["Ru", "2c", 0, 0.5, 0.5], ["Ru", "8j", 0.0735, 0.2205, 0.5], ["B", "4g", 0.3784, 0.8784, 0]], "relaxed_in": "r²SCAN", "starting_structure": "a calculated one from the Alexandria database"}, "values": {"sites": {"Sc": {"Vzz_1e21_V_per_m2": 1.77, "asymmetry": 0.44, "isotope": "45Sc", "quadrupole_coupling_size_MHz": 9.43, "highest_NQR_line_MHz": 1.98}, "Zr": {"Vzz_1e21_V_per_m2": -4.22, "asymmetry": 0.0, "isotope": "91Zr", "quadrupole_coupling_size_MHz": 18.0, "highest_NQR_line_MHz": 5.39}, "Ru1": {"Vzz_1e21_V_per_m2": -10.3, "asymmetry": 0.92, "isotope": "101Ru", "quadrupole_coupling_size_MHz": 115, "highest_NQR_line_MHz": 30.8}, "Ru2": {"Vzz_1e21_V_per_m2": null}, "B": {"Vzz_1e21_V_per_m2": 0.05, "asymmetry": 0.56, "Vzz_axis": "at right angles to c", "isotope": "11B", "quadrupole_coupling_size_MHz": 0.05, "highest_NQR_line_MHz": 0.026}}}, "ground_state": {"method": "r²SCAN", "program": "dft", "energy_above_hull_meV_per_atom": 71, "magnetic_order": "none"}, "notes_on_the_results": {"notes": ["In 10²¹ V/m², Vzz comes out as −1.29 (asymmetry 0.27) at Ru2. That isn't given as a value, since it changes much with the k-points.", "At B, a coarser mesh of k-points changes the gradient by 11%.", "By Löwdin's projections, B's p orbital along the axis of Vzz holds 0.87 electrons, and the two across it 0.85 each on average. These counts move charge from anions to cations, so they compare only between sites with like neighbours, and to about 0.03 electron. In our tests an imbalance of under 0.2 electron followed the gradient poorly.", "At Sc, Zr and Ru1, a coarser mesh of k-points may change the gradient by up to a quarter, or by 0.04 × 10²¹ V/m² where it is small.", "Where the asymmetry is near 1, Vzz's sign and axis say little."]}, "run_times": {"this_property": ["r²SCAN single point with electric field gradients, 2 runs (20 atoms): 18 s (650 k-points) and 18 s (324 k-points) on 16 vCPUs (Intel Xeon).", "r²SCAN single point (20 atoms, 324 k-points): 13 s on 16 vCPUs (AMD EPYC).", "Together these used 13 vCPU-minutes."]}}